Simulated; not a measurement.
{"formula": "Ti4MoTe4", "space_group": "I4/m", "property": "electric field gradients and quadrupole couplings", "method": {"name": "r²SCAN", "program": "dft", "known_error": "In our tests on 74 crystals, none a known magnet or with a U, 83 quadrupole couplings lay typically 10% from the measured ones, but small ones can be far off, and in four salts with nearly degenerate d orbitals Fe's Mössbauer splittings were mostly 1.6 to 3 times too large."}, "notes": ["The gradients are for atoms at rest. Vzz is the tensor's principal value of largest size. A coupling is the size of eQVzz/h, for the isotope's tabulated quadrupole moment Q (Stone, IAEA, INDC(NDS)-0833, 2021).", "Spin–orbit coupling is left out, which can move the gradients at and beside Te. In our tests it moved some heavy elements' by next to nothing, and Bi's in Bi₂Se₃ by over half."], "caution": "Some of these results are doubtful; see the notes after them.", "values": {"sites": {"Ti": {"Vzz_1e21_V_per_m2": -0.96, "asymmetry": 0.81, "Vzz_axis": "towards a neighbouring Te", "isotope": "49Ti", "quadrupole_coupling_size_MHz": 5.72, "highest_NQR_line_MHz": 1.14}, "Mo": {"Vzz_1e21_V_per_m2": -16.7, "asymmetry": 0.0, "isotope": "95Mo", "quadrupole_coupling_size_MHz": 8.89, "highest_NQR_line_MHz": 2.67}, "Te": {"Vzz_1e21_V_per_m2": 13.4, "asymmetry": 0.8}}}, "structure": {"cell": {"a": 10.106, "c": 4.054}, "sites": [["Ti", "8h", 0.3311, 0.4018, 0], ["Mo", "2a", 0, 0, 0], ["Te", "8h", 0.0697, 0.2748, 0]], "relaxed_in": "r²SCAN", "starting_structure": "a calculated one, made by putting other elements into a structure from the Materials Project or the Crystallography Open Database and relaxing it with the learned potential PET-OMat"}, "ground_state": {"method": "r²SCAN", "program": "dft", "energy_above_hull_meV_per_atom": 0, "magnetic_order": "antiferromagnetic"}, "notes_on_the_results": {"notes": ["At Mo and Te, a coarser mesh of k-points may change the gradient by up to a quarter, or by 0.04 × 10²¹ V/m² where it is small.", "The gradients are those of the magnetic state, whose order, uneven filling of the orbitals or slight distortion can give a site a gradient or an asymmetry that the structure's symmetry forbids. Where it makes a site's atoms differ, the largest is given. Vzz runs from −0.96 to −0.90 at Ti. An NQR line leaves out the hyperfine field of that order, which would split it.", "Where the asymmetry is near 1, Vzz's sign and axis say little.", "The remaining notes are on the crystal's structure and ground state.", "Only some starts reach its moments, and DFT often gives such a metal moments that the real one lacks, so this one's may not be real."]}, "run_times": {"this_property": ["r²SCAN single point with electric field gradients, 2 runs (18 atoms, spin-polarised): 2.0 min (245 k-points) and 3.2 min (486 k-points) on 16 vCPUs (AMD EPYC)."]}}